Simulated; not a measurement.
{"formula": "Ba3Mn2V4O14F2", "space_group": "C2/m", "property": "electric field gradients and quadrupole couplings", "method": {"name": "r²SCAN+U (U = 1.7 eV on Mn and 1 eV on V)", "program": "dft", "known_error": "In our tests on 74 crystals, none a known magnet or with a U, 83 quadrupole couplings lay typically 10% from the measured ones, but small ones can be far off, and in four salts with nearly degenerate d orbitals Fe's Mössbauer splittings were mostly 1.6 to 3 times too large."}, "notes": ["The gradients are for atoms at rest. Vzz is the tensor's principal value of largest size. A coupling is the size of eQVzz/h, for the isotope's tabulated quadrupole moment Q (Stone, IAEA, INDC(NDS)-0833, 2021). A site's number counts its element's sites in the structure's order.", "The gradients are those of the magnetic state, whose order, uneven filling of the orbitals or slight distortion can give a site a gradient or an asymmetry that the structure's symmetry forbids. Where it makes a site's atoms differ, the largest is given. An NQR line leaves out the hyperfine field of that order, which would split it.", "The remaining notes are on the crystal's structure and ground state.", "In our tests on oxides of divalent Mn or Ni, the gap in r²SCAN with a U was mostly too narrow, by up to 1.8 eV.", "r²SCAN+U can choose the wrong magnetic order, or give one to a crystal that really has none."], "caution": "Some of these results are doubtful; see the notes after them.", "structure": {"cell": {"a": 14.394, "b": 5.51, "c": 9.628, "beta": 107.06}, "sites": [["Ba", "2a", 0, 0, 0], ["Ba", "4i", 0.3941, 0, 0.6359], ["Mn", "4i", 0.1003, 0, 0.6603], ["V", "4i", 0.2376, 0, 0.2795], ["V", "4i", 0.3699, 0, 0.0892], ["O", "4i", 0.1208, 0, 0.2778], ["O", "4i", 0.2457, 0, 0.0964], ["O", "4i", 0.3869, 0, 0.925], ["O", "8j", 0.0729, 0.256, 0.8151], ["O", "8j", 0.2074, 0.2516, 0.6293], ["F", "4h", 0, 0.231, 0.5]], "relaxed_in": "r²SCAN+U (U = 1.7 eV on Mn and 1 eV on V)", "starting_structure": "a calculated one from the Open Quantum Materials Database"}, "values": {"sites": {"Ba1": {"Vzz_1e21_V_per_m2": -20.4, "asymmetry": 0.09, "isotope": "137Ba", "quadrupole_coupling_size_MHz": 116, "highest_NQR_line_MHz": 58.3}, "Ba2": {"Vzz_1e21_V_per_m2": 3.41, "asymmetry": 0.39, "isotope": "137Ba", "quadrupole_coupling_size_MHz": 19.5, "highest_NQR_line_MHz": 9.97}, "Mn": {"Vzz_1e21_V_per_m2": -2.96, "asymmetry": 0.82, "isotope": "55Mn", "quadrupole_coupling_size_MHz": 23.6, "highest_NQR_line_MHz": 6.43}, "V1": {"Vzz_1e21_V_per_m2": 1.45, "asymmetry": 0.11, "Vzz_axis": "along c (towards a neighbouring O)", "isotope": "51V", "quadrupole_coupling_size_MHz": 1.82, "highest_NQR_line_MHz": 0.389}, "V2": {"Vzz_1e21_V_per_m2": -3.44, "asymmetry": 0.24, "Vzz_axis": "towards a neighbouring O", "isotope": "51V", "quadrupole_coupling_size_MHz": 4.33, "highest_NQR_line_MHz": 0.923}, "O1": {"Vzz_1e21_V_per_m2": -1.28, "asymmetry": 0.96, "isotope": "17O", "quadrupole_coupling_size_MHz": 0.794, "highest_NQR_line_MHz": 0.211}, "O2": {"Vzz_1e21_V_per_m2": 2.53, "asymmetry": 0.81, "isotope": "17O", "quadrupole_coupling_size_MHz": 1.57, "highest_NQR_line_MHz": 0.427}, "O3": {"Vzz_1e21_V_per_m2": 1.19, "asymmetry": 0.25, "isotope": "17O", "quadrupole_coupling_size_MHz": 0.736, "highest_NQR_line_MHz": 0.218}, "O4": {"Vzz_1e21_V_per_m2": 3.14, "asymmetry": 0.82, "isotope": "17O", "quadrupole_coupling_size_MHz": 1.95, "highest_NQR_line_MHz": 0.53}, "O5": {"Vzz_1e21_V_per_m2": 2.71, "asymmetry": 0.57, "isotope": "17O", "quadrupole_coupling_size_MHz": 1.68, "highest_NQR_line_MHz": 0.477}, "F": {"Vzz_1e21_V_per_m2": 2.42, "asymmetry": 0.42}}}, "ground_state": {"method": "r²SCAN+U", "program": "dft", "energy_above_hull_meV_per_atom": 0, "magnetic_order": "antiferromagnetic"}, "notes_on_the_results": {"notes": ["By Löwdin's projections, V1's d orbitals hold 3.28 electrons, and dxy + dx²−y² − (dxz + dyz)/2 − dz² is +0.12, with z along the axis of Vzz; V2's d orbitals hold 3.27 electrons, and dxy + dx²−y² − (dxz + dyz)/2 − dz² is −0.10, with z along the axis of Vzz. These counts move charge from anions to cations, so they compare only between sites with like neighbours, and to about 0.03 electron. A positive imbalance makes Vzz more positive, but uneven p orbitals, which aren't counted, often outweigh it.", "Where the asymmetry is near 1, Vzz's sign and axis say little."]}, "run_times": {"this_property": ["r²SCAN+U single point with electric field gradients (50 atoms, 64 k-points, spin-polarised): 1.9 min on 16 vCPUs (AMD EPYC).", "r²SCAN+U single point (50 atoms, 64 k-points, spin-polarised): 2.9 min on 16 vCPUs (AMD EPYC).", "Together these used 76 vCPU-minutes."]}}